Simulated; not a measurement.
{"formula": "Sr3CaZn2", "space_group": "P4mm", "property": "electric field gradients and quadrupole couplings", "method": {"name": "r²SCAN", "program": "dft", "known_error": "In our tests on 74 crystals, 83 quadrupole couplings of various elements lay typically 10% from the measured ones, and within 25% four times in five, though small ones can be far off."}, "notes": ["The gradients are for atoms at rest. Vzz is the tensor's principal value of largest size. A coupling is the size of eQVzz/h, for the isotope's tabulated quadrupole moment Q (Stone, IAEA, INDC(NDS)-0833, 2021). A site's number counts its element's sites in the structure's order."], "caution": "Some of these results are doubtful; see the notes after them.", "structure": {"cell": {"a": 3.899, "c": 13.984}, "sites": [["Sr", "1a", 0, 0, 0], ["Sr", "1a", 0, 0, 0.2688], ["Sr", "1b", 0.5, 0.5, 0.5167], ["Ca", "1b", 0.5, 0.5, 0.7737], ["Zn", "1a", 0, 0, 0.657], ["Zn", "1b", 0.5, 0.5, 0.1349]], "relaxed_in": "r²SCAN", "starting_structure": "a calculated one from the Open Quantum Materials Database"}, "values": {"sites": {"Sr1": {"Vzz_1e21_V_per_m2": -0.45, "asymmetry": 0.0, "isotope": "87Sr", "quadrupole_coupling_size_MHz": 3.32, "highest_NQR_line_MHz": 0.553}, "Sr2": {"Vzz_1e21_V_per_m2": 0.25, "asymmetry": 0.0, "isotope": "87Sr", "quadrupole_coupling_size_MHz": 1.83, "highest_NQR_line_MHz": 0.304}, "Sr3": {"Vzz_1e21_V_per_m2": -0.64, "asymmetry": 0.0, "isotope": "87Sr", "quadrupole_coupling_size_MHz": 4.74, "highest_NQR_line_MHz": 0.791}, "Ca": {"Vzz_1e21_V_per_m2": 1.1, "asymmetry": 0.0, "isotope": "43Ca", "quadrupole_coupling_size_MHz": 1.08, "highest_NQR_line_MHz": 0.232}, "Zn1": {"Vzz_1e21_V_per_m2": -0.06, "asymmetry": 0.0, "Vzz_axis": "along c", "isotope": "67Zn", "quadrupole_coupling_size_MHz": 0.17, "highest_NQR_line_MHz": 0.051}, "Zn2": {"Vzz_1e21_V_per_m2": 0.26, "asymmetry": 0.0, "Vzz_axis": "along c", "isotope": "67Zn", "quadrupole_coupling_size_MHz": 0.757, "highest_NQR_line_MHz": 0.227}}}, "ground_state": {"method": "r²SCAN", "program": "dft", "energy_above_hull_meV_per_atom": 29, "magnetic_order": "none"}, "notes_on_the_results": {"notes": ["At Zn1, a coarser mesh of k-points changes the gradient by 37%.", "At Zn2, a coarser mesh of k-points changes the gradient by 22%.", "At Sr1, Sr2, Sr3 and Ca, a coarser mesh of k-points may change the gradient by up to a quarter, or by 0.04 × 10²¹ V/m² where it is small."]}, "run_times": {"this_property": ["r²SCAN single point with electric field gradients (6 atoms, 1,800 k-points): 14 s on 16 vCPUs (AMD EPYC).", "r²SCAN single point with electric field gradients (6 atoms, 864 k-points): 16 s on 4 vCPUs (AMD EPYC).", "Together these used 4.8 vCPU-minutes."]}}